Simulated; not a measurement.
{"formula": "ThP2N4", "space_group": "C2", "property": "spin–orbit splittings at the band edges", "method": {"name": "r²SCAN with spin–orbit coupling", "program": "dft", "known_error": "In our tests on 11 semiconductors with no atom heavier than tellurium, r²SCAN's split-off energies were typically 5% under the measured ones (in Carrier and Wei, arXiv:cond-mat/0403409), while its gaps are usually too narrow, and its spin splittings have had only one test against measurement (Sakano et al., arXiv:1205.3005)."}, "notes": ["The bands, and so the gap, were made self-consistent with spin–orbit coupling, with no atom moved.", "Coordinates of k are in the reciprocal axes of the conventional cell.", "The remaining notes are on the crystal's structure and ground state.", "The gap in r²SCAN is typically 20 to 30% too narrow, by our tests."], "structure": {"cell": {"a": 8.86, "b": 6.096, "c": 7.423, "beta": 121.46}, "sites": [["Th", "2a", 0, 0, 0], ["Th", "2b", 0, 0.2582, 0.5], ["P", "4c", 0.0937, 0.6694, 0.3947], ["P", "4c", 0.2437, 0.392, 0.1978], ["N", "4c", 0.0338, 0.9025, 0.7007], ["N", "4c", 0.1504, 0.3032, 0.9668], ["N", "4c", 0.1901, 0.6456, 0.2482], ["N", "4c", 0.2244, 0.2297, 0.3668]], "relaxed_in": "r²SCAN", "starting_structure": "a calculated one from the Alexandria database"}, "values": {"r²SCAN_gap_without_the_coupling_eV": 2.31, "r²SCAN_gap_with_the_coupling_eV": 2.31, "valence_top_at": "near k = (0.96, 0.07, 0)", "conduction_bottom_at": "near k = (1, 0.06, −0.5)", "valence_spin_splitting_meV": 15, "valence_spin_splitting_coefficient_α_eV_Å": 0.21, "conduction_spin_splitting_meV": 7, "conduction_spin_splitting_coefficient_α_eV_Å": 0.15}, "ground_state": {"method": "r²SCAN", "program": "dft", "energy_above_hull_meV_per_atom": 232, "magnetic_order": "none"}, "notes_on_the_results": {"notes": ["Without the coupling, neither edge is a threefold level that lies clear of the other bands, so no split-off energy is given.", "Spins at the valence edge: the band's two branches lie 15 meV apart. The edge lies 0.080 Å⁻¹ from the zone-boundary point k = (1, 0, 0), where time reversal makes them meet, and 3.4 meV higher than the band there. Near that point they part by 2αk, with a linear coefficient α of 0.21 eV Å roughly along [1 0 0], 0.07 along [0 1 0], and next to nothing at right angles to both. The edge's offset is partly in a direction with less splitting, and parts the levels only as 0.038 Å⁻¹ would at the largest α. The spins keep mostly to one axis, roughly along [2 0 3]. Their component along it makes up 90% of their squared length, with each direction of k weighted by its splitting squared. Rashba's pattern makes up 51% of the spins' squared length, with the same weights.", "Spins at the conduction edge: the band's two branches lie 7.0 meV apart. The edge lies 0.057 Å⁻¹ from the zone-boundary point k = (1, 0, −0.5), where time reversal makes them meet, and 1.5 meV lower than the band there. Near that point they part by 2αk, with a linear coefficient α of 0.15 eV Å roughly along [1 0 0], 0.06 along [0 1 0], and next to nothing at right angles to both. The edge's offset is partly in a direction with less splitting, and parts the levels only as 0.024 Å⁻¹ would at the largest α. The spins mix Rashba's pattern with a radial one. Their component along any one axis makes up at most 82% of their squared length, with each direction of k weighted by its splitting squared. Rashba's pattern makes up 32% of the spins' squared length, with the same weights."]}, "run_times": {"this_property": ["r²SCAN+SOC single point with band energies (14 atoms, 60 k-points, with a search for the band edges over many further k-points): 21 s on 16 vCPUs (AMD EPYC)."]}}